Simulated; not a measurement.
{"formula": "YScPdAu", "space_group": "F-43m", "property": "Mössbauer parameters", "of": {"nucleus": "197Au"}, "method": {"name": "r²SCAN", "program": "dft", "known_error": "In our tests on ten salts, and no alloy, its splittings missed the measured ones by 0.4 mm/s on average, and by as much where they were small."}, "notes": ["The parameters are for atoms at rest. They are calculated with harder PAW data than usual. Velocities are for the γ ray of 77.3 keV.", "The line was fitted to shifts from −1.47 to +2.45 mm/s, so one outside that range may be further off.", "The values leave out spin–orbit coupling."], "structure": {"cell": {"a": 6.897}, "sites": [["Y", "4a", 0, 0, 0], ["Sc", "4b", 0.5, 0.5, 0.5], ["Pd", "4c", 0.25, 0.25, 0.25], ["Au", "4d", 0.75, 0.75, 0.75]], "relaxed_in": "r²SCAN", "starting_structure": "a calculated one from the Alexandria database"}, "values": {"sites": {"Au": {"isomer_shift_mm_per_s": null, "quadrupole_splitting_mm_per_s": 0}}}, "ground_state": {"method": "r²SCAN", "program": "dft", "energy_above_hull_meV_per_atom": 78, "magnetic_order": "none"}, "notes_on_the_results": {"notes": ["At Au the isomer shift comes out as +6.21 mm/s.", "By Löwdin's projections, Au's d orbitals hold 9.58 electrons. These counts move charge from anions to cations, so they compare only between sites with like neighbours, and to about 0.03 electron.", "The isomer shift is against a source in Pt, from the density at the nucleus by a straight line that is fitted to the measured shifts of 12 sites. It misses those by nearly a fifth of their range, so the shift isn't given as a value."]}, "run_times": {"this_property": ["r²SCAN single point with electric field gradients, 2 runs (4 atoms, 800 eV cutoff): 45 s (17×17×17 k-mesh) and 2.5 min (23×23×23 k-mesh) on 4 vCPUs (Intel Xeon).", "r²SCAN single point (4 atoms, 14×14×14 k-mesh): 30 s on 4 vCPUs (Intel Xeon).", "Together these used 15 vCPU-minutes."]}}